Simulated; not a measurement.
{"formula": "MgZrP", "space_group": "P4/nmm", "property": "relaxed structure and formation energy", "method": {"name": "r²SCAN", "program": "dft", "known_error": "On compounds other than oxides and halides in our tests, it missed measured formation enthalpies by 0.06 eV per atom and volumes by 1.6% on average. Its competing phases and elements may have used any of our builds. Put on one zero, their energies agreed within 0.13 meV per atom in nine of ten, but about one magnetic run in fifty ended in another state."}, "notes": ["The hull is built from a list of measured and predicted phases of these elements, in the same method. Most of those were relaxed by a learned potential and then loosely by DFT, which in a few left the potential's cell as it was.", "In our tests the cohesive energies of 22 transition metals missed by 0.4 eV per atom on average, and a compound carries its elements' errors in proportion.", "The states at the Fermi level are averaged over about 0.1 eV.", "The formation energy is relative to hcp Mg, ω-Zr (lower in r²SCAN than its usual form) and black P (measured enthalpies usually start from red P or else from white P, which lies higher).", "Our list of phases has no other structure of this formula, so none was compared."], "structure": {"origin_choice": 2, "cell": {"a": 4.084, "c": 6.869}, "sites": [["Mg", "2c", 0.25, 0.25, 0.3514], ["Zr", "2a", 0.75, 0.25, 0], ["P", "2c", 0.25, 0.25, 0.7248]], "relaxed_in": "r²SCAN", "before_relaxation": {"source": "a guess, made by putting other elements into a known structure and scaling its cell", "space_group": "P4/nmm", "origin_choice": 2, "cell": {"a": 4.044, "c": 6.9}, "sites": [["Mg", "2c", 0.25, 0.25, 0.3063], ["Zr", "2a", 0.75, 0.25, 0], ["P", "2c", 0.25, 0.25, 0.7031]]}}, "values": {"formation_energy_eV_per_atom": -0.819, "energy_above_hull_meV_per_atom": 219, "cohesive_energy_eV_per_atom": 4.41, "band_gap_eV": 0.0, "states_at_fermi_level_per_eV_per_atom": 0.17, "unenhanced_sommerfeld_coefficient_mJ_per_K2_per_mol_of_atoms": 0.4, "density_g_per_cm3": 4.25, "volume_Å3_per_atom": 19.1, "magnetic_order": "none", "dimensions_of_bonding": 3, "is_polar": false, "nearest_neighbours_Å": {"Mg–P": 2.56, "Zr–P": 2.78}, "neighbours": {"Mg": "5 P (1 at 2.56 and 4 at 2.93 Å) and 4 Zr at 3.16 Å", "Zr": "4 P at 2.78 Å, 4 Zr at 2.89 Å and 4 Mg at 3.16 Å [ZrP₄ tetrahedron, angles 94 to 117°]", "P": "5 Mg (1 at 2.56 and 4 at 2.93 Å) and 4 Zr at 2.78 Å"}, "shortest_distances_of_other_pairs_Å": {"Mg–Mg": 3.54}, "lowest_mixture_of_other_formulas": [{"formula": "ZrP", "space_group": "P6_3/mmc", "share_of_atoms": 0.667, "formation_energy_eV_per_atom": -1.557, "structure_is_from": "the Materials Project"}, {"formula": "Mg", "share_of_atoms": 0.333}], "energy_above_that_mixture_meV_per_atom": 219}, "notes_on_the_results": {"notes": ["DFT reaches this structure both by itself and after a learned potential has taken the relaxation's first steps. No distortion of lower symmetry was looked for, except any that an order of spins or orbitals brings, so the crystal may be unstable against one.", "Through its 5 P, Mg shares edges with 8 Mg and 4 Zr, and corners with 4 Mg (Mg–P–Mg 159°) and 12 Zr. Through its 4 P, Zr shares edges with 4 Mg and 4 Zr, and corners with 12 Mg and 4 Zr (Zr–P–Zr 94°).", "No lower state came from starting with parallel spins.", "Its electrons could fill whole bands, but these overlap the next by at least 1.76 eV."]}, "run_times": {"relaxation_and_ground_state": ["The learned potential PET-MAD, first guess at the structure, which DFT may not use (6 atoms): 12 s on 4 vCPUs (AMD EPYC).", "r²SCAN single point, 6 runs (6 atoms): from 7 s (294 k-points, light settings) to 12 s (720 k-points) on 4 vCPUs (AMD EPYC), summing to 55 s.", "r²SCAN relaxation, 2 runs (6 atoms, 5 steps): 9 s (128 k-points) and 14 s (384 k-points) on 4 vCPUs (AMD EPYC).", "r²SCAN single point with band energies (6 atoms, 384 k-points, bands at 175 k-points): 10 s on 4 vCPUs (AMD EPYC).", "Together these used 6.7 vCPU-minutes."]}}